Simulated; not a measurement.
{"formula": "LaBS3", "space_group": "Pna2_1", "property": "lattice thermal conductivity", "of": {"temperature_K": 600}, "method": {"name": "the phonons' Boltzmann equation with three-phonon, four-phonon and isotope scattering, and wave-like tunnelling between branches, on forces from r²SCAN", "program": "The DFT code, phono3py 4.13 and FourPhonon 1.3, with our own scripts for the force constants", "known_error": "In our test of r²SCAN near 300 K on 7 crystals with such strongly damped phonons, it was typically a factor of 1.4 from the measured value, and mostly too low."}, "notes": ["The crystal is taken as perfectly ordered, and any mixing of its elements on one kind of site, as in a solid solution, would usually lower the conductivity, and greatly if their masses differ widely.", "The conductivity is a mean over directions, for the perfect lattice as it is at 0 K, whether or not that survives to this temperature.", "The force constants were fitted to the forces in 70 randomly displaced supercells, with Born charges found by perturbation theory with r²SCAN.", "The strongest bonds set the cubic forces' share, which says little of a loosely held atom.", "The carriers' medians are weighted by the heat that each mode carries, and that of the free path needn't be the product of the other two. These medians follow whichever modes still carry the heat, so more scattering can raise them.", "Branches are counted from the lowest at each wavevector.", "The phonons' mesh has 315 wavevectors, and a listed mode's share of the heat is that of all its equivalent wavevectors together. The modes nearest Γ also stand for the longer waves that the mesh misses, so their shares, and those of the lowest frequencies, depend on the mesh.", "Tunnelling between branches is in the conductivity, and is left out of the shares of the heat and of the medians.", "An element's sites are numbered in the order in which the structure lists them.", "Wavevectors q are in the reciprocal axes of the conventional cell.", "The remaining notes are on the crystal's structure and ground state.", "The gap in r²SCAN is typically 20 to 30% too narrow, by our tests."], "caution": "Some of these results are doubtful; see the notes after them.", "values": {"conductivity_W_per_m_K": 0.89, "conductivity_by_axis_W_per_m_K": {"a": 0.64, "b": 0.9, "c": 1.1}, "isotopically_pure_conductivity_W_per_m_K": 0.9, "conductivity_in_100_nm_grains_W_per_m_K": 0.78, "conductivity_by_axis_within_one_100_nm_grain_W_per_m_K": {"a": 0.56, "b": 0.78, "c": 0.98}, "frequency_below_which_heat_is_carried_in_100_nm_grains_cm-1": {"50%": 45, "90%": 109}, "percent_of_heat_by_the_lowest_three_branches_in_100_nm_grains": 73, "lattice_thermal_diffusivity_mm2_per_s": 0.49, "isochoric_heat_capacity_MJ_per_m3_K": 1.83, "heat_carriers": {"median_free_path_nm": 14, "median_speed_km_per_s": 2.5, "median_lifetime_ps": 4.4, "percent_of_heat_capacity_that_carries_half_the_heat": 0.43}, "frequency_below_which_heat_is_carried_cm-1": {"50%": 41, "90%": 102}, "percent_of_heat_by_frequency_cm-1": {"0 to 20": 12, "20 to 40": 33, "40 to 60": 30, "60 to 80": 8, "80 to 100": 6, "100 to 120": 3, "120 to 140": 2, "over 140": 5}, "percent_of_heat_by_branch": {"1": 23, "2": 27, "3": 27, "4": 3, "5": 2, "6": 2, "7 to 60": 17}, "modes_that_carry_the_most_heat": [{"branch": 3, "at": "q = (0, 0, 1/5)", "equivalent_wavevectors": 2, "frequency_cm-1": 36, "speed_km_per_s": 4.6, "lifetime_ps": 11, "percent_of_heat": 4.8}, {"branch": 2, "at": "q = (0, 1/9, 0)", "equivalent_wavevectors": 2, "frequency_cm-1": 19, "speed_km_per_s": 3.1, "lifetime_ps": 25, "percent_of_heat": 3.8}, {"branch": 3, "at": "q = (1/7, 1/9, 1/5)", "equivalent_wavevectors": 8, "frequency_cm-1": 54, "speed_km_per_s": 4.2, "lifetime_ps": 3.9, "percent_of_heat": 3.7}, {"branch": 3, "at": "q = (1/7, 0, 1/5)", "equivalent_wavevectors": 4, "frequency_cm-1": 46, "speed_km_per_s": 4.3, "lifetime_ps": 6.1, "percent_of_heat": 3.6}, {"branch": 3, "at": "q = (0, 1/9, 1/5)", "equivalent_wavevectors": 4, "frequency_cm-1": 47, "speed_km_per_s": 4.6, "lifetime_ps": 5.2, "percent_of_heat": 3.5}, {"branch": 2, "at": "q = (0, 0, 1/5)", "equivalent_wavevectors": 2, "frequency_cm-1": 22, "speed_km_per_s": 3.0, "lifetime_ps": 18, "percent_of_heat": 3.2}, {"branch": 3, "at": "q = (1/7, 1/9, 0)", "equivalent_wavevectors": 4, "frequency_cm-1": 41, "speed_km_per_s": 4.4, "lifetime_ps": 4.8, "percent_of_heat": 2.6}, {"branch": 2, "at": "q = (1/7, 0, 1/5)", "equivalent_wavevectors": 4, "frequency_cm-1": 27, "speed_km_per_s": 2.8, "lifetime_ps": 11, "percent_of_heat": 2.5}], "heat_capacity_weighted_anharmonic_linewidth_percent_of_frequency": 4.9, "cubic_forces_at_classical_thermal_displacements_percent_of_harmonic": 23, "four_phonon_percent_of_heat_carrying_phonons_scattering": 13, "tunnelling_percent_of_conductivity": 27}, "structure": {"cell": {"a": 7.805, "b": 6.04, "c": 9.033}, "sites": [["La", "4a", 0.1138, 0.0738, 0], ["B", "4a", 0.1479, 0.5939, 0.1719], ["S", "4a", 0.0052, 0.5896, 0.0149], ["S", "4a", 0.1719, 0.8347, 0.2917], ["S", "4a", 0.2034, 0.8659, 0.7037]], "relaxed_in": "r²SCAN", "starting_structure": "a guess, made by putting other elements into another crystal's structure, and relaxing or resizing it with learned potentials"}, "ground_state": {"method": "r²SCAN", "program": "dft", "energy_above_hull_meV_per_atom": 0, "magnetic_order": "none"}, "notes_on_the_results": {"notes": ["The conductivity would be 11% higher without four-phonon scattering, and unchanged in the relaxation-time approximation.", "Our own correction for the longest sound waves, which phono3py's mesh samples poorly, gives 14% of the conductivity.", "The grains' walls are taken to scatter every phonon. The conductivity in grains includes 0.24 W/(m K) of tunnelling, which was calculated again with the walls' scattering added to the modes' widths. The values by axis within one grain include tunnelling.", "Tunnelling isn't calculated again for the mean values without four-phonon scattering and with one isotope of each element, but is held at 0.24 W/(m K).", "By the fitted force constants, the lowest optical mode at Γ is 72 cm⁻¹, with 90% of its kinetic energy on La; and the lowest mode of the waves that double the cell, at q = (1/2, 0, 0), is 49 cm⁻¹, moving the atoms mostly along b, with 71% of its kinetic energy on La and 27% on S (12% on S3). A mode can be low because its atoms are heavy, so these shares needn't show which atom is held most loosely.", "At 600 K its phonons are strongly damped. Heat then also shifts their frequencies, which is left out, and can change the value by a third or more.", "A separate calculation of its harmonic spectrum, by frozen waves, found no imaginary mode at its own wavevectors."]}, "run_times": {"this_property": ["Drawing of randomly displaced supercells: 2 s on 4 vCPUs (AMD EPYC).", "r²SCAN single point, 74 runs: from 9 s (60 atoms, 6 k-points) to 35 s (100 atoms, 9 k-points) on 16 vCPUs (AMD EPYC), summing to 22 min.", "r²SCAN DFPT permittivity and Born charges with their ground state (20 atoms, 54 k-points, further k-points of its own for the field's response): 19 s on 16 vCPUs (AMD EPYC).", "phono3py and FourPhonon, phonon Boltzmann transport with three-phonon scattering and randomly sampled four-phonon processes, after a fit of force constants to given forces (20 atoms, 315 three-phonon q-points): 4.5 min on 16 vCPUs (AMD EPYC).", "Together these used 7.2 vCPU-hours."]}}